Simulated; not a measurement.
{"formula": "BaPbSn", "space_group": "P3m1", "property": "orbital make-up of the electronic states", "method": {"name": "r²SCAN, with Löwdin's projections of the states", "program": "our DFT code", "known_error": "In our tests on 61 crystals, our DFT code and VASP agreed within 0.05 eV on a centre and 1 point on a share nine times in ten, but another choice of orbitals often changes a share by 10 to 60% of itself, and typically moves a centre by 0.1 eV, or by 0.3 for an early metal's d and 0.7 for a metal's p."}, "notes": ["Our DFT code projects the states on free atoms' orbitals, made orthogonal by Löwdin's method, and our own script averages over energy, so counts and shares are approximate.", "A shell's centre is the mean energy of the middle 80% of its filled states, over all its element's atoms, and its marks are the means around their 10% and 90% points. Its count includes its share of the bonds, so a formally empty shell has one too.", "Energies are from the valence-band top, and states are counted down to −17 eV. A shell may have gaps between its marks, so its centre is a mean and needn't be a level. Weight in a distant band can pull a mark far out, and the centre too.", "The shares of the highest filled and the lowest empty state are means over any states that are degenerate with them. Those within 0.3 eV can differ, since a flatter band nearby can outweigh that state.", "The rest of the states lies in shells that aren't named, such as most elements' outer s, or in no orbital, as between the atoms. Most metals' empty p shells aren't projected on, so their neighbours' counts and shares take in part of that weight.", "The empty d shell of Ba is projected on for the shares, and not for the counts.", "The d shell of Ba is wide enough to take in part of the neighbours' states, so its weight in the filled states can be too high.", "These states are calculated without spin–orbit coupling, which would split Ba 5p, Pb 6p and Sn 5p, and could mix or swap the make-up of the band edges.", "The remaining notes are on the crystal's structure and ground state.", "Without spin–orbit coupling, the gap in r²SCAN of a compound of Pb, Bi or Po can be far wider than the real one, as it is in PbTe and Bi₂Te₃.", "With spin–orbit coupling a gap in r²SCAN is usually too narrow, so it needn't be nearer the real one than the gap without."], "values": {"filled_shells": {"Ba 5p": {"electrons_per_atom": 5.9, "centre_eV": -14.37, "lower_mark_eV": -14.5, "upper_mark_eV": -14.2}, "Pb 6s": {"electrons_per_atom": 1.7, "centre_eV": -8.88, "lower_mark_eV": -10.1, "upper_mark_eV": -5.1}, "Pb 6p": {"electrons_per_atom": 3.0, "centre_eV": -2.48, "lower_mark_eV": -6.8, "upper_mark_eV": -1.0}, "Sn 5s": {"electrons_per_atom": 1.6, "centre_eV": -7.2, "lower_mark_eV": -9.8, "upper_mark_eV": -4.5}, "Sn 5p": {"electrons_per_atom": 3.1, "centre_eV": -2.2, "lower_mark_eV": -6.7, "upper_mark_eV": -0.9}}, "shares_within_0.3_eV_of_the_valence_band_top_percent": {"Sn 5p": 41, "Ba 5d": 26, "Pb 6p": 19, "Pb 6s": 6, "Sn 5s": 4, "the rest": 4}, "shares_within_0.3_eV_of_the_conduction_band_bottom_percent": {"Pb 6p": 33, "Ba 5d": 26, "Sn 5p": 20, "Sn 5s": 9, "Pb 6s": 6, "the rest": 6}, "shares_of_the_highest_filled_state_percent": {"Sn 5p": 56, "Ba 5d": 21, "Pb 6s": 11, "Pb 6p": 5, "Sn 5s": 2, "the rest": 5}, "shares_of_the_lowest_empty_state_percent": {"Pb 6p": 49, "Ba 5d": 31, "Sn 5s": 11, "Pb 6s": 3, "Sn 5p": 2, "the rest": 4}}, "structure": {"cell": {"a": 4.82, "c": 5.527}, "sites": [["Ba", "1a", 0, 0, 0], ["Pb", "1b", "1/3", "2/3", 0.3974], ["Sn", "1c", "2/3", "1/3", 0.6171]], "relaxed_in": "r²SCAN", "starting_structure": "a calculated one from the Alexandria database"}, "ground_state": {"method": "r²SCAN", "program": "our DFT code", "energy_above_hull_meV_per_atom": 7, "magnetic_order": "none"}, "notes_on_the_results": {"notes": ["The highest energy at which Ba 5p holds most of the states is −14.20 eV, and the next band begins 3.60 eV above that."]}, "run_times": {"this_property": ["Our DFT code, r²SCAN single point with density of states, 2 runs (3 atoms, 294 k-points, 1,690-point k-mesh for the density of states): 42 to 51 s each on 4 vCPUs (Intel Xeon).", "Of these, the runs added for the analysis of the shells (methods run: r²SCAN) used 2.8 vCPU-minutes.", "Of these, the runs added for the analysis of the band edges (methods run: r²SCAN) used 3.4 vCPU-minutes.", "A calculation may also rest on runs that weren't added for it."]}}